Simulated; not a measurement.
{"formula": "LiBaSbS3", "space_group": "Pbam", "property": "refractive index and optical absorption", "method": {"name": "r²SCAN+rVV10 by independent particles, moved to HSE06's gap, without excitons, local fields, phonons or spin–orbit coupling", "program": "dft", "known_error": "In our tests on 54 crystals with direct gaps over 1.2 eV, it missed the refractive index measured below the gap by 3% on average, while Abbe numbers were about a quarter too high, and absorption near the edge was often only half the measured."}, "notes": ["If p, d or f levels of Sb form a band edge, spin–orbit coupling mixes them, which can brighten a weak or forbidden transition, though not one that parity forbids, and can shrink the spread between polarisations.", "The onsets share the error of HSE06's gap. In our tests on 150 semiconductors to which it gave 1 to 4 eV, HSE06 missed the measured gap by 0.3 eV on average, and was up to about 1 eV too narrow in ionic ones.", "Coordinates of k are in the reciprocal axes of the conventional cell.", "The remaining notes are on the crystal's structure and ground state.", "The gap in r²SCAN+rVV10 is typically 20 to 30% too narrow, by our tests."], "structure": {"cell": {"a": 11.675, "b": 12.204, "c": 8.768}, "sites": [["Li", "8i", 0.2347, 0.1873, 0.245], ["Ba", "4g", 0.0057, 0.3331, 0], ["Ba", "4h", 0.1736, 0.9796, 0.5], ["Sb", "4g", 0.1995, 0.9655, 0], ["Sb", "4h", 0.0016, 0.2873, 0.5], ["S", "4g", 0.236, 0.7683, 0], ["S", "4h", 0.2084, 0.7254, 0.5], ["S", "8i", 0.0259, 0.1568, 0.2906], ["S", "8i", 0.1656, 0.5066, 0.205]], "relaxed_in": "r²SCAN+rVV10", "starting_structure": "a measured one from the Crystallography Open Database"}, "values": {"refractive_index_at_long_wavelengths": 2.31, "electronic_permittivity": 5.31, "refractive_index_at_589_nm": 2.45, "refractive_index_at_589_nm_by_polarisation": {"along a": 2.46, "along b": 2.42, "along c": 2.45}, "birefringence_at_long_wavelengths": 0.029, "birefringence_at_589_nm": 0.04, "abbe_number": 11, "onset_of_direct_absorption_at_1_per_μm_eV": 2.96, "onset_above_band_gap_eV": 0.24, "onset_of_direct_absorption_at_10_per_μm_eV": 3.34, "direct_absorption_at_589_nm_per_μm": 0, "efficiency_of_an_ideal_solar_cell_0.5_μm_thick_by_direct_absorption_percent": 5.0}, "ground_state": {"method": "r²SCAN+rVV10", "program": "dft", "energy_above_hull_meV_per_atom": 0, "magnetic_order": "none"}, "notes_on_the_results": {"notes": ["Every transition is moved up by 0.52 eV, which makes the least direct gap 2.79 eV, as in HSE06. The band gap in HSE06 is 2.71 eV, and without phonons nothing is absorbed between the two.", "The transition across r²SCAN+rVV10's least direct gap, at a point near k = (0.11, 0, 0), is weak: its Kane energy 2|p|²/m is 0.10 eV, as a mean over polarisations (0.00 along a, 0.29 along b and 0.00 along c). The first transition at that point whose mean Kane energy is 1 eV or more lies 0.59 eV higher.", "Some polarisation reaches 1 per μm at 2.92 eV, and at 3.21 eV all of them do, a spread of 0.28 eV. By axis, it is first reached at 2.92 eV along a, 2.98 eV along b and 3.21 eV along c.", "Up to 10 eV, the mean ε₂, smoothed by 0.1 eV, has a peak of 7.9 at 6.4 eV.", "Sunlight (AM1.5G) offers 3.9 mA/cm² above the band gap of 2.71 eV, of which a film 500 nm thick on a mirror, with no reflection at its front, absorbs 2.3 by direct transitions. With only the radiative loss of a perfect absorber with that gap, a film's efficiency would be 5.0%."]}, "run_times": {"this_property": ["HSE06 single point with band energies (48 atoms, 4 k-points, bands at 8 k-points): 1.8 min on 32 vCPUs (Intel Xeon).", "r²SCAN+rVV10 single point with independent-particle optics (48 atoms, 16 k-points, 448 bands, k·p interpolation between the k-points): 4.3 min on 16 vCPUs (Intel Xeon).", "r²SCAN+rVV10 single point with independent-particle optics (48 atoms, 16 k-points, 1 k-point for the optics, 124 empty bands): 83 s on 16 vCPUs (Intel Xeon).", "Together these used 2.5 vCPU-hours."]}}